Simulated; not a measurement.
{"formula": "TlSrYCl6", "space_group": "P-31c", "property": "effective masses", "method": {"name": "r²SCAN+rVV10 without spin–orbit coupling or phonons, as the bare bands' conductivity masses, averaged over each edge's carriers at 300 K", "program": "The DFT code and BoltzTraP2 26.3.1", "known_error": "Without spin–orbit coupling, masses in compounds of Tl, Pb, Bi, Po or At can be far off, and in our tests on two lead chalcogenides were about four times the measured ones or more."}, "notes": ["A carrier's mass is the harmonic mean over directions.", "The distance to the next band is the least at one k-point, among the states within 0.1 eV of the edge.", "Spin–orbit coupling on its heavy atoms can change the masses markedly.", "The remaining notes are on the crystal's structure and ground state.", "The gap of a halide in r²SCAN+rVV10 is typically 25 to 35% too narrow, by our tests.", "With spin–orbit coupling a gap in r²SCAN+rVV10 is usually too narrow, so it needn't be nearer the real one than the gap without."], "caution": "Some of these results are doubtful; see the notes after them.", "values": {"electron_mass_mₑ": 1.8, "electron_masses_by_direction_mₑ": {"in the ab plane": 2.3, "along c": 1.2}, "electron_density_of_states_mass_mₑ": 3.4, "effective_density_of_conduction_states_at_300_K_per_cm3": 1.6e+20, "conduction_bottom_at": "M", "distance_to_the_next_conduction_band_eV": 0.03, "hole_mass_mₑ": 0.97, "hole_masses_by_direction_mₑ": {"in the ab plane": 0.95, "along c": 1.0}, "hole_density_of_states_mass_mₑ": 0.93, "effective_density_of_valence_states_at_300_K_per_cm3": 2.2e+19, "valence_top_at": "Γ", "distance_to_the_next_valence_band_eV": 0.33}, "structure": {"cell": {"a": 7.312, "c": 12.615}, "sites": [["Tl", "2b", 0, 0, 0], ["Sr", "2c", "1/3", "2/3", 0.25], ["Y", "2d", "2/3", "1/3", 0.25], ["Cl", "12i", 0.025, 0.3823, 0.6307]], "relaxed_in": "r²SCAN+rVV10", "starting_structure": "a calculated one from the Alexandria database"}, "ground_state": {"method": "r²SCAN+rVV10", "program": "dft", "energy_above_hull_meV_per_atom": 61, "magnetic_order": "none"}, "notes_on_the_results": {"notes": ["With spin–orbit coupling the conduction bottom is at Γ, so the electrons' masses may differ from these."]}, "run_times": {"this_property": ["r²SCAN+rVV10 single point with band energies, 6 runs (18 atoms, 32 k-points): from 9 s (bands at 24 k-points) to 63 s (bands at 320 k-points) on 16 vCPUs (Intel Xeon), summing to 3.1 min.", "BoltzTraP2, band interpolation and Boltzmann transport (18 atoms, 8 bands, 229 irreducible k-points): 16 s on 4 vCPUs (AMD EPYC).", "Together these used 51 vCPU-minutes."]}}